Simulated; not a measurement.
{"formula": "SnGeO4", "space_group": "Cmmm", "property": "point defect", "of": {"defect": "interstitial Ge"}, "method": {"name": "r²SCAN supercell at one k-point, searched from several starting structures in PBEsol, corrected for its size, and set against HSE06's band edges", "program": "VASP 6.6.1, with our DFT code for the band edges and the permittivity, and pydefect 0.10.1 for the correction", "known_error": "This sort of defect wasn't checked systematically, but donors' levels deeper than 0.1 eV were 0.4 eV from measured ones on average, and anion vacancies' 0.6 eV; formation energies were 0.5 eV off for Schottky and Frenkel pairs, nearly all in halides, and a like calculation of neutral oxygen vacancies was 0.8 eV off."}, "notes": ["Charges from +4 to 0 were calculated, in a supercell of 78 atoms whose images lie 9.7 Å apart. There, at one mean-value k-point, away from Γ, VASP relaxed 19 defect structures with PBEsol, and then, with r²SCAN, the best at each charge that the defect held. A relaxation stops, often at its first step in the second functional, once it is predicted to gain under 4 meV more in the first or 8 meV in the second, and that gain is counted. One that runs out of steps may have up to 50 meV left. The size correction (after Kumagai and Oba) uses a static permittivity of 11.7 to 13.8 by axis.", "The remaining notes are on the crystal's structure and ground state.", "The gap of an oxide of Zn, Cd, In or tetravalent Sn in r²SCAN is often half the real one."], "caution": "Some of these results are doubtful; see the notes after them.", "values": {"host_band_gap_eV": 2.97, "stable_charges": [4, 2, 1, 0], "further_charges_may_be_stable": true, "transition_levels": [{"charges": "+4/+2", "above_valence_band_eV": 2.25, "below_conduction_band_eV": 0.72}, {"charges": "+2/+1", "above_valence_band_eV": 2.89, "below_conduction_band_eV": 0.08, "kind": "shallow donor"}, {"charges": "+1/0", "above_valence_band_eV": 2.95, "below_conduction_band_eV": 0.02, "kind": "shallow donor"}], "formation_energy_with_fermi_level_at_valence_band_top_eV": {"+4": -5.46, "+3": -2.49, "+2": -0.95, "+1": 1.94, "0": 4.89}, "formation_energy_with_fermi_level_in_mid_gap_eV": 0.48, "growth_for_these_energies": {"favours_the_defect": "most", "chemical_potentials_from_elements_at_0_K_eV": {"Ge": 0.0}, "in_equilibrium_with": ["the phases into which the crystal would decompose, in its place", "elemental Ge"]}, "opposite_growth": {"chemical_potentials_from_elements_at_0_K_eV": {"Ge": -3.25}, "in_equilibrium_with": ["the phases into which the crystal would decompose, in its place", "O₂ gas at 1000 K and 1 bar", "solid SnO₂ from the Materials Project"], "adds_to_formation_energy_eV": 3.25}}, "structure": {"cell": {"a": 6.428, "b": 6.545, "c": 3.043}, "sites": [["Sn", "2a", 0, 0, 0], ["Ge", "2c", 0.5, 0, 0.5], ["O", "4h", 0.2084, 0, 0.5], ["O", "4i", 0, 0.3166, 0]], "relaxed_in": "r²SCAN", "starting_structure": "a calculated one from the Open Quantum Materials Database"}, "ground_state": {"method": "r²SCAN", "program": "our DFT code", "energy_above_hull_meV_per_atom": 51, "magnetic_order": "none"}, "notes_on_the_results": {"notes": ["Aligned by the mean electrostatic potential, HSE06's valence-band top lies 0.91 eV below r²SCAN's, and its conduction-band bottom 0.23 eV above r²SCAN's, whose gap is 1.82 eV with the supercell's settings. These values leave out spin–orbit coupling, which hardly changes the ground state's gap. Unless it is said below, a deep level stays put while those edges move, so its depth changes by that edge's shift.", "The level (+4/+2) takes more than one electron at once (negative U), and there the charge +3 lies 0.71 eV higher. The level (+2/+1) is shallow: no deeper state of its electron was found by a search that began in PBEsol, and a hydrogen-like model with a calculated band mass of 0.23 free-electron masses binds it by roughly 0.08 eV. The level (+1/0) is shallow: no deeper state of its electron was found by a search that began in PBEsol, and a hydrogen-like model with a calculated band mass of 0.23 free-electron masses binds it by roughly 0.02 eV.", "At a charge of +2, it has 4 O at 1.81 to 1.96 Å, and one Sn atom has moved 1.3 Å away from it. At a charge of +4, it has 6 O at 1.79 to 1.96 Å.", "These energies put the crystal 51 meV per atom above its competing phases of other formulas, so it is taken as level with them, which narrows the chemical potentials' range or fixes them.", "No run was made at a negative charge, since the search stops where PBEsol shows no level of the defect's own for more electrons, so such a state isn't ruled out.", "O₂ is taken as no richer than at 1000 K and 1 bar, and all else is at 0 K. With the Fermi level less than 1.36 eV above the valence-band top its energy is below zero, so it would form until it had pushed the Fermi level back. No growth is in equilibrium with so unstable a crystal. Its own atoms' chemical potentials are on average 0.05 eV higher than those that are used, and one element's may be several times that, which would shift the formation energies, but not the levels.", "The size correction reaches 3.4 eV, so the energy at a charge of +4 and +3 is less sure. Only its likeliest places were calculated, so a lower one may have been missed. Only the nearest neighbours are listed, so longer bonds may be left out. HSE06 often makes so wide a gap too narrow, by a few tenths of an eV or, in the widest, by over 2 eV, so levels may lie further from one edge or both than is given, and one just inside the true gap may be missed. The edges' error also passes into the formation energies of charged states, and of those with a shallow or localised carrier."]}, "run_times": {"this_property": ["Our DFT code, r²SCAN single point (6 atoms, 128 k-points): 4 s on 4 vCPUs (Intel Xeon 6975P-C).", "Our DFT code, HSE06 single point (6 atoms, 128 k-points): 8 s on 16 vCPUs (Intel Xeon).", "Our DFT code, r²SCAN single point with band energies (6 atoms, 432 k-points, bands at 4 k-points): 6 s on 4 vCPUs (Intel Xeon 6975P-C).", "Our DFT code, r²SCAN DFPT Γ-point phonons, permittivity and Born charges with their ground state (6 atoms, 216 k-points, further k-points of its own for the field's response): 48 s on 4 vCPUs (Intel Xeon 6975P-C).", "pydefect, finite-size charge corrections, 19 runs: 2 to 3 s each on 4 vCPUs, summing to 44 s.", "Its runs, timed or not, include those on the perfect crystal, and any on an element, but not those behind its hull of competing phases."]}}